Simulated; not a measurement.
{"series": "addition to dangling bonds, as the reaction changes (crystal: Si; face: (001)-2×1; cover of the other sites: Cl; at the two atoms of one dimer (bare Si and bare Si))", "what_changes": "the reaction", "about": "These values are gathered from the members' own records, and the series may have further members that aren't given here. A pair of members is compared in the methods that have both. The methods disagree on it if two put it in opposite orders, each by more than any stated margin, and it's otherwise too close to tell if one is within that margin. Signs are counted likewise. A percentage is null where the mean size is within the margin. Agreement between methods doesn't show that they're right.", "quantities": [{"quantity": "the barrier from the lowest earlier minimum on the surface to the saddle, in eV", "methods_and_checks": ["Plane-wave PAW DFT on slabs in VASP 6.6.1, with no zero-point terms. A learned potential proposed the structures, r²SCAN+rVV10 converged them, and any other method is a single point on those. This sort of step missed our check against measurements. Against the measured activation energy of acetylene's sticking on Si(001), with zero-point terms added and the lowest of our mechanisms, r²SCAN+rVV10 was 0.50 eV too low (311% of its size). On the same structures the error was 0.48 eV (302%) in HSE06-D3(BJ), 0.41 eV (255%) in rev-vdW-DF2, 0.01 eV (6%) in RPBE. An apparent activation energy of sticking is only a rough measure of the saddle's energy from the gas. These checks, and any counts of repeated searches, are from calculations in our DFT code, another code. On our DFT code's structures for 81 cases, VASP's barriers and energies differed from that code's by a mean 0.016 eV in r²SCAN+rVV10 (1.4% of their mean size), by 0.009 eV or less in HSE06-D3(BJ) and RPBE (under 1%), and by 0.031 eV in rev-vdW-DF2 (3%). In the 38 quickest of 64 cases that were repeated whole, r²SCAN+rVV10's values differed by a median 0.013 eV (1%). But three of those searches ended with another path or site, and had values up to fourfold, or 1.5 eV, apart. RPBE has no dispersion term, so can put a state that dispersion binds, as it does a large adsorbed molecule, far too high. The methods' agreement is therefore also counted without it. A value “on a cluster” is a hybrid's on the slab, corrected to the named method on a cluster that is cut from it, and so isn't independent of that hybrid's."], "members": [{"member": "C₂H₂(g) → C₂H₂*", "r²SCAN+rVV10": 0.03, "HSE06-D3(BJ)": 0.01, "rev-vdW-DF2": 0.03, "RPBE": -0.01, "ωB97M-V on a cluster": 0.0}, {"member": "C₂H₄(g) → C₂H₄*", "r²SCAN+rVV10": 0.05, "HSE06-D3(BJ)": 0.06, "rev-vdW-DF2": 0.07, "RPBE": 0.0, "ωB97M-V on a cluster": 0.15}, {"member": "GeCl₂(g) → GeCl₂*", "note": "No saddle was found, and the barrier is unknown."}, {"member": "GeH₂(g) → GeH₂*", "note": "A path with no barrier was found."}, {"member": "SiHCl(g) → SiHCl*", "note": "A path with no barrier was found."}, {"member": "SnCl₂(g) → SnCl₂*", "note": "A path with no barrier was found."}], "agreement": {"margin": 0.03, "all methods but RPBE and ωB97M-V on a cluster": {"on_each_member's_sign": {"agree": 1, "disagree": 0, "too_close_to_tell": 1}, "on_each_pair's_order": {"agree": 0, "disagree": 0, "too_close_to_tell": 1}}, "all methods": {"on_each_member's_sign": {"agree": 0, "disagree": 0, "too_close_to_tell": 2}, "on_each_pair's_order": {"agree": 0, "disagree": 0, "too_close_to_tell": 1}}, "HSE06-D3(BJ) against r²SCAN+rVV10": {"on_each_member's_sign": {"agree": 1, "disagree": 0, "too_close_to_tell": 1}, "on_each_pair's_order": {"agree": 0, "disagree": 0, "too_close_to_tell": 1}, "mean_difference": -0.005, "mean_absolute_difference_as_percent_of_the_mean_size": 37.5, "mean_absolute_difference_in_changes_between_members_as_percent_of_their_mean_size": null}, "rev-vdW-DF2 against r²SCAN+rVV10": {"on_each_member's_sign": {"agree": 1, "disagree": 0, "too_close_to_tell": 1}, "on_each_pair's_order": {"agree": 0, "disagree": 0, "too_close_to_tell": 1}, "mean_difference": 0.01, "mean_absolute_difference_as_percent_of_the_mean_size": 25.0, "mean_absolute_difference_in_changes_between_members_as_percent_of_their_mean_size": null}, "RPBE against r²SCAN+rVV10": {"on_each_member's_sign": {"agree": 0, "disagree": 0, "too_close_to_tell": 2}, "on_each_pair's_order": {"agree": 0, "disagree": 0, "too_close_to_tell": 1}, "mean_difference": -0.045, "mean_absolute_difference_as_percent_of_the_mean_size": 112.5, "mean_absolute_difference_in_changes_between_members_as_percent_of_their_mean_size": null}, "ωB97M-V on a cluster against r²SCAN+rVV10": {"on_each_member's_sign": {"agree": 1, "disagree": 0, "too_close_to_tell": 1}, "on_each_pair's_order": {"agree": 0, "disagree": 0, "too_close_to_tell": 1}, "mean_difference": 0.035, "mean_absolute_difference_as_percent_of_the_mean_size": 162.5, "mean_absolute_difference_in_changes_between_members_as_percent_of_their_mean_size": null}}}, {"quantity": "the largest rise on the whole way from the reactants to the products, any desorption included, in eV", "methods_and_checks": ["Plane-wave PAW DFT on slabs in VASP 6.6.1, with no zero-point terms. A learned potential proposed the structures, r²SCAN+rVV10 converged them, and any other method is a single point on those. This sort of step missed our check against measurements. Against the measured activation energy of acetylene's sticking on Si(001), with zero-point terms added and the lowest of our mechanisms, r²SCAN+rVV10 was 0.50 eV too low (311% of its size). On the same structures the error was 0.48 eV (302%) in HSE06-D3(BJ), 0.41 eV (255%) in rev-vdW-DF2, 0.01 eV (6%) in RPBE. An apparent activation energy of sticking is only a rough measure of the saddle's energy from the gas. These checks, and any counts of repeated searches, are from calculations in our DFT code, another code. On our DFT code's structures for 81 cases, VASP's barriers and energies differed from that code's by a mean 0.016 eV in r²SCAN+rVV10 (1.4% of their mean size), by 0.009 eV or less in HSE06-D3(BJ) and RPBE (under 1%), and by 0.031 eV in rev-vdW-DF2 (3%). In the 38 quickest of 64 cases that were repeated whole, r²SCAN+rVV10's values differed by a median 0.013 eV (1%). But three of those searches ended with another path or site, and had values up to fourfold, or 1.5 eV, apart. RPBE has no dispersion term, so can put a state that dispersion binds, as it does a large adsorbed molecule, far too high. The methods' agreement is therefore also counted without it. A value “on a cluster” is a hybrid's on the slab, corrected to the named method on a cluster that is cut from it, and so isn't independent of that hybrid's."], "members": [{"member": "C₂H₂(g) → C₂H₂*", "r²SCAN+rVV10": 0.03, "HSE06-D3(BJ)": 0.01, "rev-vdW-DF2": 0.03, "RPBE": -0.01, "ωB97M-V on a cluster": 0.0}, {"member": "C₂H₄(g) → C₂H₄*", "r²SCAN+rVV10": 0.05, "HSE06-D3(BJ)": 0.06, "rev-vdW-DF2": 0.07, "RPBE": 0.0, "ωB97M-V on a cluster": 0.15}, {"member": "GeCl₂(g) → GeCl₂*", "note": "No saddle was found, and the barrier is unknown."}, {"member": "GeH₂(g) → GeH₂*", "note": "No saddle was found.", "r²SCAN+rVV10": 0.0}, {"member": "SiHCl(g) → SiHCl*", "note": "No saddle was found.", "r²SCAN+rVV10": 0.0}, {"member": "SnCl₂(g) → SnCl₂*", "note": "No saddle was found.", "r²SCAN+rVV10": 0.0}], "agreement": {"margin": 0.03, "all methods but RPBE and ωB97M-V on a cluster": {"on_each_member's_sign": {"agree": 1, "disagree": 0, "too_close_to_tell": 1}, "on_each_pair's_order": {"agree": 0, "disagree": 0, "too_close_to_tell": 1}}, "all methods": {"on_each_member's_sign": {"agree": 0, "disagree": 0, "too_close_to_tell": 2}, "on_each_pair's_order": {"agree": 0, "disagree": 0, "too_close_to_tell": 1}}, "HSE06-D3(BJ) against r²SCAN+rVV10": {"on_each_member's_sign": {"agree": 1, "disagree": 0, "too_close_to_tell": 1}, "on_each_pair's_order": {"agree": 0, "disagree": 0, "too_close_to_tell": 1}, "mean_difference": -0.005, "mean_absolute_difference_as_percent_of_the_mean_size": 37.5, "mean_absolute_difference_in_changes_between_members_as_percent_of_their_mean_size": null}, "rev-vdW-DF2 against r²SCAN+rVV10": {"on_each_member's_sign": {"agree": 1, "disagree": 0, "too_close_to_tell": 1}, "on_each_pair's_order": {"agree": 0, "disagree": 0, "too_close_to_tell": 1}, "mean_difference": 0.01, "mean_absolute_difference_as_percent_of_the_mean_size": 25.0, "mean_absolute_difference_in_changes_between_members_as_percent_of_their_mean_size": null}, "RPBE against r²SCAN+rVV10": {"on_each_member's_sign": {"agree": 0, "disagree": 0, "too_close_to_tell": 2}, "on_each_pair's_order": {"agree": 0, "disagree": 0, "too_close_to_tell": 1}, "mean_difference": -0.045, "mean_absolute_difference_as_percent_of_the_mean_size": 112.5, "mean_absolute_difference_in_changes_between_members_as_percent_of_their_mean_size": null}, "ωB97M-V on a cluster against r²SCAN+rVV10": {"on_each_member's_sign": {"agree": 1, "disagree": 0, "too_close_to_tell": 1}, "on_each_pair's_order": {"agree": 0, "disagree": 0, "too_close_to_tell": 1}, "mean_difference": 0.035, "mean_absolute_difference_as_percent_of_the_mean_size": 162.5, "mean_absolute_difference_in_changes_between_members_as_percent_of_their_mean_size": null}}}, {"quantity": "the saddle's energy from the gas, in eV", "methods_and_checks": ["Plane-wave PAW DFT on slabs in VASP 6.6.1, with no zero-point terms. A learned potential proposed the structures, r²SCAN+rVV10 converged them, and any other method is a single point on those. This sort of step missed our check against measurements. Against the measured activation energy of acetylene's sticking on Si(001), with zero-point terms added and the lowest of our mechanisms, r²SCAN+rVV10 was 0.50 eV too low (311% of its size). On the same structures the error was 0.48 eV (302%) in HSE06-D3(BJ), 0.41 eV (255%) in rev-vdW-DF2, 0.01 eV (6%) in RPBE. An apparent activation energy of sticking is only a rough measure of the saddle's energy from the gas. These checks, and any counts of repeated searches, are from calculations in our DFT code, another code. On our DFT code's structures for 81 cases, VASP's barriers and energies differed from that code's by a mean 0.016 eV in r²SCAN+rVV10 (1.4% of their mean size), by 0.009 eV or less in HSE06-D3(BJ) and RPBE (under 1%), and by 0.031 eV in rev-vdW-DF2 (3%). In the 38 quickest of 64 cases that were repeated whole, r²SCAN+rVV10's values differed by a median 0.013 eV (1%). But three of those searches ended with another path or site, and had values up to fourfold, or 1.5 eV, apart. RPBE has no dispersion term, so can put a state that dispersion binds, as it does a large adsorbed molecule, far too high. The methods' agreement is therefore also counted without it. A value “on a cluster” is a hybrid's on the slab, corrected to the named method on a cluster that is cut from it, and so isn't independent of that hybrid's."], "members": [{"member": "C₂H₂(g) → C₂H₂*", "r²SCAN+rVV10": -0.78, "HSE06-D3(BJ)": -0.83, "rev-vdW-DF2": -0.76, "RPBE": -0.18, "ωB97M-V on a cluster": -0.75}, {"member": "C₂H₄(g) → C₂H₄*", "r²SCAN+rVV10": -0.95, "HSE06-D3(BJ)": -0.96, "rev-vdW-DF2": -0.89, "RPBE": -0.23, "ωB97M-V on a cluster": -0.83}, {"member": "GeCl₂(g) → GeCl₂*", "note": "No saddle was found, and the barrier is unknown."}, {"member": "GeH₂(g) → GeH₂*", "note": "A path with no barrier was found."}, {"member": "SiHCl(g) → SiHCl*", "note": "A path with no barrier was found."}, {"member": "SnCl₂(g) → SnCl₂*", "note": "A path with no barrier was found."}], "agreement": {"margin": 0.03, "all methods but RPBE and ωB97M-V on a cluster": {"on_each_member's_sign": {"agree": 2, "disagree": 0}, "on_each_pair's_order": {"agree": 1, "disagree": 0}}, "all methods": {"on_each_member's_sign": {"agree": 2, "disagree": 0}, "on_each_pair's_order": {"agree": 1, "disagree": 0}}, "HSE06-D3(BJ) against r²SCAN+rVV10": {"on_each_member's_sign": {"agree": 2, "disagree": 0}, "on_each_pair's_order": {"agree": 1, "disagree": 0}, "mean_difference": -0.03, "mean_absolute_difference_as_percent_of_the_mean_size": 3.5, "mean_absolute_difference_in_changes_between_members_as_percent_of_their_mean_size": 23.5}, "rev-vdW-DF2 against r²SCAN+rVV10": {"on_each_member's_sign": {"agree": 2, "disagree": 0}, "on_each_pair's_order": {"agree": 1, "disagree": 0}, "mean_difference": 0.04, "mean_absolute_difference_as_percent_of_the_mean_size": 4.6, "mean_absolute_difference_in_changes_between_members_as_percent_of_their_mean_size": 23.5}, "RPBE against r²SCAN+rVV10": {"on_each_member's_sign": {"agree": 2, "disagree": 0}, "on_each_pair's_order": {"agree": 1, "disagree": 0}, "mean_difference": 0.66, "mean_absolute_difference_as_percent_of_the_mean_size": 76.3, "mean_absolute_difference_in_changes_between_members_as_percent_of_their_mean_size": 70.6}, "ωB97M-V on a cluster against r²SCAN+rVV10": {"on_each_member's_sign": {"agree": 2, "disagree": 0}, "on_each_pair's_order": {"agree": 1, "disagree": 0}, "mean_difference": 0.075, "mean_absolute_difference_as_percent_of_the_mean_size": 8.7, "mean_absolute_difference_in_changes_between_members_as_percent_of_their_mean_size": 52.9}}}, {"quantity": "the adsorption energy, in eV", "methods_and_checks": ["Plane-wave PAW DFT on slabs in VASP 6.6.1, with no zero-point terms. A learned potential proposed the structures, r²SCAN+rVV10 converged them, and any other method is a single point on those. This sort of step missed our check against measurements. Against the measured activation energy of acetylene's sticking on Si(001), with zero-point terms added and the lowest of our mechanisms, r²SCAN+rVV10 was 0.50 eV too low (311% of its size). On the same structures the error was 0.48 eV (302%) in HSE06-D3(BJ), 0.41 eV (255%) in rev-vdW-DF2, 0.01 eV (6%) in RPBE. An apparent activation energy of sticking is only a rough measure of the saddle's energy from the gas. These checks, and any counts of repeated searches, are from calculations in our DFT code, another code. On our DFT code's structures for 81 cases, VASP's barriers and energies differed from that code's by a mean 0.016 eV in r²SCAN+rVV10 (1.4% of their mean size), by 0.009 eV or less in HSE06-D3(BJ) and RPBE (under 1%), and by 0.031 eV in rev-vdW-DF2 (3%). In the 38 quickest of 64 cases that were repeated whole, r²SCAN+rVV10's values differed by a median 0.013 eV (1%). But three of those searches ended with another path or site, and had values up to fourfold, or 1.5 eV, apart. RPBE has no dispersion term, so can put a state that dispersion binds, as it does a large adsorbed molecule, far too high. The methods' agreement is therefore also counted without it. A value “on a cluster” is a hybrid's on the slab, corrected to the named method on a cluster that is cut from it, and so isn't independent of that hybrid's."], "members": [{"member": "C₂H₂(g) → C₂H₂*", "r²SCAN+rVV10": -0.82, "HSE06-D3(BJ)": -0.84, "rev-vdW-DF2": -0.78, "RPBE": -0.17, "ωB97M-V on a cluster": -0.74}, {"member": "C₂H₄(g) → C₂H₄*", "r²SCAN+rVV10": -1.0, "HSE06-D3(BJ)": -1.02, "rev-vdW-DF2": -0.96, "RPBE": -0.23, "ωB97M-V on a cluster": -0.98}], "agreement": {"margin": 0.03, "all methods but RPBE and ωB97M-V on a cluster": {"on_each_member's_sign": {"agree": 2, "disagree": 0}, "on_each_pair's_order": {"agree": 1, "disagree": 0}}, "all methods": {"on_each_member's_sign": {"agree": 2, "disagree": 0}, "on_each_pair's_order": {"agree": 1, "disagree": 0}}, "HSE06-D3(BJ) against r²SCAN+rVV10": {"on_each_member's_sign": {"agree": 2, "disagree": 0}, "on_each_pair's_order": {"agree": 1, "disagree": 0}, "mean_difference": -0.02, "mean_absolute_difference_as_percent_of_the_mean_size": 2.2, "mean_absolute_difference_in_changes_between_members_as_percent_of_their_mean_size": 0.0}, "rev-vdW-DF2 against r²SCAN+rVV10": {"on_each_member's_sign": {"agree": 2, "disagree": 0}, "on_each_pair's_order": {"agree": 1, "disagree": 0}, "mean_difference": 0.04, "mean_absolute_difference_as_percent_of_the_mean_size": 4.4, "mean_absolute_difference_in_changes_between_members_as_percent_of_their_mean_size": 0.0}, "RPBE against r²SCAN+rVV10": {"on_each_member's_sign": {"agree": 2, "disagree": 0}, "on_each_pair's_order": {"agree": 1, "disagree": 0}, "mean_difference": 0.71, "mean_absolute_difference_as_percent_of_the_mean_size": 78.0, "mean_absolute_difference_in_changes_between_members_as_percent_of_their_mean_size": 66.7}, "ωB97M-V on a cluster against r²SCAN+rVV10": {"on_each_member's_sign": {"agree": 2, "disagree": 0}, "on_each_pair's_order": {"agree": 1, "disagree": 0}, "mean_difference": 0.05, "mean_absolute_difference_as_percent_of_the_mean_size": 5.5, "mean_absolute_difference_in_changes_between_members_as_percent_of_their_mean_size": 33.3}}}, {"quantity": "the reaction energy, in eV", "methods_and_checks": ["Plane-wave PAW DFT on slabs in VASP 6.6.1, with no zero-point terms. A learned potential proposed the structures, r²SCAN+rVV10 converged them, and any other method is a single point on those. This sort of step missed our check against measurements. Against the measured activation energy of acetylene's sticking on Si(001), with zero-point terms added and the lowest of our mechanisms, r²SCAN+rVV10 was 0.50 eV too low (311% of its size). On the same structures the error was 0.48 eV (302%) in HSE06-D3(BJ), 0.41 eV (255%) in rev-vdW-DF2, 0.01 eV (6%) in RPBE. An apparent activation energy of sticking is only a rough measure of the saddle's energy from the gas. These checks, and any counts of repeated searches, are from calculations in our DFT code, another code. On our DFT code's structures for 81 cases, VASP's barriers and energies differed from that code's by a mean 0.016 eV in r²SCAN+rVV10 (1.4% of their mean size), by 0.009 eV or less in HSE06-D3(BJ) and RPBE (under 1%), and by 0.031 eV in rev-vdW-DF2 (3%). In the 38 quickest of 64 cases that were repeated whole, r²SCAN+rVV10's values differed by a median 0.013 eV (1%). But three of those searches ended with another path or site, and had values up to fourfold, or 1.5 eV, apart. RPBE has no dispersion term, so can put a state that dispersion binds, as it does a large adsorbed molecule, far too high. The methods' agreement is therefore also counted without it. A value “on a cluster” is a hybrid's on the slab, corrected to the named method on a cluster that is cut from it, and so isn't independent of that hybrid's."], "members": [{"member": "C₂H₂(g) → C₂H₂*", "r²SCAN+rVV10": -3.3, "HSE06-D3(BJ)": -3.37, "rev-vdW-DF2": -3.05, "RPBE": -2.56, "ωB97M-V on a cluster": -3.24}, {"member": "C₂H₄(g) → C₂H₄*", "r²SCAN+rVV10": -2.62, "HSE06-D3(BJ)": -2.69, "rev-vdW-DF2": -2.39, "RPBE": -1.8, "ωB97M-V on a cluster": -2.65}, {"member": "GeH₂(g) → GeH₂*", "r²SCAN+rVV10": -3.36, "HSE06-D3(BJ)": -3.33, "rev-vdW-DF2": -2.94, "RPBE": -2.43, "ωB97M-V on a cluster": -3.05}, {"member": "SiHCl(g) → SiHCl*", "r²SCAN+rVV10": -3.43, "HSE06-D3(BJ)": -3.4, "rev-vdW-DF2": -2.99, "RPBE": -2.42, "ωB97M-V on a cluster": -3.04}, {"member": "SnCl₂(g) → SnCl₂*", "r²SCAN+rVV10": -1.35, "HSE06-D3(BJ)": -1.42, "rev-vdW-DF2": -1.01, "RPBE": -0.23, "ωB97M-V on a cluster": -1.16}], "agreement": {"margin": 0.03, "all methods but RPBE and ωB97M-V on a cluster": {"on_each_member's_sign": {"agree": 5, "disagree": 0}, "on_each_pair's_order": {"agree": 8, "disagree": 2}}, "all methods": {"on_each_member's_sign": {"agree": 5, "disagree": 0}, "on_each_pair's_order": {"agree": 7, "disagree": 2, "too_close_to_tell": 1}}, "HSE06-D3(BJ) against r²SCAN+rVV10": {"on_each_member's_sign": {"agree": 5, "disagree": 0}, "on_each_pair's_order": {"agree": 8, "disagree": 1, "too_close_to_tell": 1}, "mean_difference": -0.03, "mean_absolute_difference_as_percent_of_the_mean_size": 1.9, "mean_absolute_difference_in_changes_between_members_as_percent_of_their_mean_size": 6.1}, "rev-vdW-DF2 against r²SCAN+rVV10": {"on_each_member's_sign": {"agree": 5, "disagree": 0}, "on_each_pair's_order": {"agree": 8, "disagree": 2}, "mean_difference": 0.336, "mean_absolute_difference_as_percent_of_the_mean_size": 11.9, "mean_absolute_difference_in_changes_between_members_as_percent_of_their_mean_size": 12.0}, "RPBE against r²SCAN+rVV10": {"on_each_member's_sign": {"agree": 5, "disagree": 0}, "on_each_pair's_order": {"agree": 7, "disagree": 2, "too_close_to_tell": 1}, "mean_difference": 0.924, "mean_absolute_difference_as_percent_of_the_mean_size": 32.9, "mean_absolute_difference_in_changes_between_members_as_percent_of_their_mean_size": 19.4}, "ωB97M-V on a cluster against r²SCAN+rVV10": {"on_each_member's_sign": {"agree": 5, "disagree": 0}, "on_each_pair's_order": {"agree": 7, "disagree": 2, "too_close_to_tell": 1}, "mean_difference": 0.184, "mean_absolute_difference_as_percent_of_the_mean_size": 7.0, "mean_absolute_difference_in_changes_between_members_as_percent_of_their_mean_size": 22.2}}}]}